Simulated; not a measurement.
{"formula": "TiNbSe4", "space_group": "P2/m", "property": "orbital make-up of the electronic states", "method": {"name": "r²SCAN+rVV10, with Löwdin's projections of the states", "program": "our DFT code", "known_error": "In our tests on 61 crystals, our DFT code and VASP agreed within 0.05 eV on a centre and 1 point on a share nine times in ten, but another choice of orbitals often changes a share by 10 to 60% of itself, and typically moves a centre by 0.1 eV, or by 0.3 for an early metal's d and 0.7 for a metal's p."}, "notes": ["Our DFT code projects the states on free atoms' orbitals, made orthogonal by Löwdin's method, and our own script averages over energy, so counts and shares are approximate.", "A shell's centre is the mean energy of the middle 80% of its filled states, over all its element's atoms, and its marks are the means around their 10% and 90% points. Its count includes its share of the bonds, so a formally empty shell has one too.", "Energies are from the Fermi level, and states are counted down to −17 eV. A shell may have gaps between its marks, so its centre is a mean and needn't be a level. Weight in a distant band can pull a mark far out, and the centre too.", "Densities of states are of both spins, and are converged to about 5%, except beside narrow peaks and in dips. Those at the Fermi level are averaged over about 0.1 eV, so beside a steep edge they take in its tail.", "The rest of the states lies in shells that aren't named, such as most elements' outer s, or in no orbital, as between the atoms. Most metals' empty p shells aren't projected on, so their neighbours' counts and shares take in part of that weight.", "These states are calculated without spin–orbit coupling, which would split Se 4p."], "values": {"filled_shells": {"Ti 3d": {"electrons_per_atom": 2.7, "centre_eV": -2.96, "lower_mark_eV": null, "upper_mark_eV": -0.7}, "Nb 4d": {"electrons_per_atom": 4.0, "centre_eV": null, "lower_mark_eV": null, "upper_mark_eV": -0.7}, "Se 4p": {"electrons_per_atom": 4.4, "centre_eV": -3.32, "lower_mark_eV": -5.1, "upper_mark_eV": -1.5}}, "states_at_the_fermi_level_per_eV_per_atom": 0.42, "mean_states_per_eV_per_atom_in_ranges_from_the_fermi_level": {"−1.5 to 0 eV": 0.3, "−0.3 to 0 eV": 0.4, "0 to 0.3 eV": 0.53, "0 to 1.5 eV": 0.8}, "shares_at_the_fermi_level_percent": {"Nb 4d": 41, "Ti 3d": 29, "Se 4p": 26, "the rest": 4}, "states_at_the_fermi_level_per_eV_per_atom_of_its_element": {"Ti 3d": 0.74, "Nb 4d": 1.04, "Se 4p": 0.16}}, "structure": {"cell": {"a": 6.098, "b": 3.511, "c": 6.181, "beta": 89.85}, "sites": [["Ti", "1a", 0, 0, 0], ["Nb", "1e", 0.5, 0.5, 0], ["Se", "2m", 0.3291, 0, 0.7405], ["Se", "2n", 0.1622, 0.5, 0.2535]], "relaxed_in": "r²SCAN+rVV10", "starting_structure": "a calculated one from the Alexandria database"}, "ground_state": {"method": "r²SCAN+rVV10", "program": "our DFT code", "energy_above_hull_meV_per_atom": 28, "magnetic_order": "none"}, "notes_on_the_results": {"notes": ["Part of Nb 4d lies far down, among the s bands, which pull its lower mark down to −8.7 eV, and can pull its centre too, which comes out at −3.45 eV, so neither is given as a value.", "Part of Ti 3d lies far down, among the s bands, which pull its lower mark down to −7.1 eV, so that isn't given as a value.", "Within 1.5 eV of the Fermi level the density of states, per eV and atom and averaged over about 0.1 eV, is highest (1.76) at +1.45 eV. Within 1.5 eV of the Fermi level it is lowest (0.17) at −0.60 eV."]}, "run_times": {"this_property": ["Our DFT code, r²SCAN+rVV10 single point with density of states (6 atoms, 360 k-points, 2,299-point k-mesh for the density of states): 25 s on 16 vCPUs (AMD EPYC)."]}}